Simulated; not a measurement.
{"formula": "V8MoRu2", "space_group": "C2/m", "property": "Mössbauer parameters", "of": {"nucleus": "99Ru"}, "method": {"name": "r²SCAN", "program": "dft", "known_error": "In our tests its isomer shifts missed 11 measured ones by 0.06 mm/s on average, of a range of 1.9."}, "notes": ["The parameters are for atoms at rest. Velocities are for the γ ray of 89.4 keV. The coupling is eQVzz, for the excited level's tabulated quadrupole moment Q of +231 mb (Stone, IAEA, INDC(NDS)-0833, 2021).", "The isomer shift is against Ru metal, from the density at the nucleus by a straight line that is fitted to the measured shifts of 11 sites. Four of those are complex ions, which we calculated in salts of our own choice. We haven't compared this nucleus's calculated couplings with measured ones."], "caution": "Some of these results are doubtful; see the notes after them.", "structure": {"cell": {"a": 12.38, "b": 4.209, "c": 6.537, "beta": 120.22}, "sites": [["V", "4i", 0.0894, 0, 0.4534], ["V", "4i", 0.1818, 0, 0.9116], ["V", "4i", 0.3643, 0, 0.8201], ["V", "4i", 0.4512, 0, 0.2745], ["Mo", "2a", 0, 0, 0], ["Ru", "4i", 0.2747, 0, 0.3657]], "relaxed_in": "r²SCAN", "starting_structure": "a guess, made by putting other elements into another crystal's structure, and relaxing or resizing it with learned potentials"}, "values": {"sites": {"Ru": {"isomer_shift_mm_per_s": 0.2, "quadrupole_coupling_mm_per_s": -0.18, "Vzz_1e21_V_per_m2": -2.37, "asymmetry": 0.01, "Vzz_axis": "at 55° to its shortest bond (to V)"}}}, "ground_state": {"method": "r²SCAN", "program": "dft", "energy_above_hull_meV_per_atom": 0, "magnetic_order": "none"}, "notes_on_the_results": {"notes": ["At Ru, a coarser mesh of k-points changes the quadrupole coupling by 0.01 mm/s.", "By Löwdin's projections, Ru's d orbitals hold 7.35 electrons, and dxy + dx²−y² − (dxz + dyz)/2 − dz² is 0.00, with z along the axis of Vzz. These counts move charge from anions to cations, so they compare only between sites with like neighbours, and to about 0.03 electron. A positive imbalance makes Vzz more positive, but uneven p orbitals, which aren't counted, often outweigh it."]}, "run_times": {"this_property": ["r²SCAN single point with electric field gradients, 2 runs (11 atoms): 15 s (640 k-points) and 26 s (1,296 k-points) on 16 vCPUs (AMD EPYC).", "r²SCAN single point (11 atoms, 640 k-points): 21 s on 16 vCPUs (AMD EPYC).", "Together these used 17 vCPU-minutes."]}}